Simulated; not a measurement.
{"formula": "Th2Se5", "space_group": "Pbcn", "property": "point defect", "of": {"defect": "As on Se's site", "site": ["Se", "8d", 0.1325, 0.3927, 0.1162]}, "method": {"name": "HSE06 supercell at one k-point, with the atoms held where r²SCAN left them after a search in PBEsol, and corrected for its size", "program": "VASP 6.6.1, with our DFT code for the band gap and the permittivities, and pydefect 0.10.1 for the correction"}, "notes": ["Only the nearest neighbours are listed, so longer bonds may be left out.", "A shallow level's depth isn't the hybrid's own, since the model takes its mass and permittivity from the study in r²SCAN."], "caution": "Some of these results are doubtful; see the notes after them.", "structure": {"cell": {"a": 8.029, "b": 10.722, "c": 8.041}, "sites": [["Th", "8d", 0.262, 0.1471, -0.0129], ["Se", "4c", 0, 0.7496, 0.25], ["Se", "8d", 0.11, 0.1021, 0.3596], ["Se", "8d", 0.1325, 0.3927, 0.1162]], "relaxed_in": "r²SCAN", "starting_structure": "a measured one from the Crystallography Open Database"}, "values": {"host_band_gap_eV": 1.36, "stable_charges": [0, -1], "transition_levels": [{"charges": "0/-1", "above_valence_band_eV": 0.0, "below_conduction_band_eV": 1.36, "kind": "shallow acceptor"}]}, "ground_state": {"method": "r²SCAN", "program": "our DFT code", "energy_above_hull_meV_per_atom": 0, "magnetic_order": "none"}, "notes_on_the_results": {"notes": ["Charges from +3 to −1 were calculated, in a supercell of 56 atoms whose images lie 11.4 Å apart. There, at one mean-value k-point, away from Γ, VASP relaxed 18 defect structures with PBEsol, and then, with r²SCAN, the best at each charge that the defect held. A relaxation stops, often at its first step in the second functional, once it is predicted to gain under 4 meV more in the first or 8 meV in the second, and that gain is counted. One that runs out of steps may have up to 50 meV left. The size correction (after Kumagai and Oba) uses a static permittivity of 19 to 90 by axis. Of three sites it is on the one that is lowest at a charge of −1, by 0.00 and 0.81 eV in PBEsol. Its other charges were started only there, and on another site its levels may differ.", "VASP then ran HSE06 on two of the defect's structures and on the perfect cell, with the atoms held. Those are the states that were stable in r²SCAN or might become so, and the hybrid hasn't tested any other charge. The valence-band top is the perfect cell's highest level, moved by r²SCAN's step from its k-point to the true top, and the gap of 1.4 eV is HSE06's by our DFT code. These values leave out spin–orbit coupling, which narrows the ground state's gap by 0.03 eV.", "As the Fermi level rises through the gap, the defect's charge goes from 0 to −1. (0/−1) is shallow: no deeper state of its hole was found, and a hydrogen-like model with a calculated band mass of 0.25 free-electron masses binds it by under 0.01 eV. No positive state was found to be stable in the gap.", "Counting from the valence-band top, the study from r²SCAN's energies, in the same gap, has (0/−1) shallow, under 0.01 eV from the valence-band top by a hydrogen-like model.", "At a charge of −1, it has 4 Se at 2.61 to 3.58 Å and 4 Th at 3.03 to 3.14 Å, where Se had 4 Se at 2.92 to 3.50 Å and 4 Th at 3.02 to 3.13 Å.", "Much of the conduction-band bottom lies on Th, whose 5f levels r²SCAN misplaces, so the defect's levels are less sure than usual.", "The remaining notes are on the crystal's structure and ground state.", "At its size, the gap in r²SCAN is typically 20 to 40% too narrow, by our tests, and can be under half the real one."], "on_the_method": {"known_error": "Only two deep acceptors' levels were checked, which were 0.06 and 0.13 eV deeper than measured."}}, "run_times": {"this_property": ["Our DFT code, r²SCAN single point (28 atoms, 3×3×3 k-mesh): 20 s on 4 vCPUs (Intel Xeon).", "Our DFT code, r²SCAN single point (28 atoms, 72 k-points): 17 s on 16 vCPUs (AMD EPYC).", "Our DFT code, HSE06 single point with band energies (28 atoms, 24 k-points, bands at 4 k-points): 80 min on 32 vCPUs (Intel Xeon).", "Our DFT code, r²SCAN single point with band energies (28 atoms, 36 k-points, bands at 4 k-points): 14 s on 16 vCPUs (AMD EPYC).", "Our DFT code, r²SCAN DFPT Γ-point phonons, permittivity and Born charges with their ground state (28 atoms, 36 k-points, 800-point k-mesh for the field's response in a reduced basis): 44 min on 32 vCPUs (Intel Xeon).", "pydefect, finite-size charge corrections, 31 runs: 2 to 5 s each on 4 vCPUs, summing to 94 s.", "Its runs, timed or not, include those on the perfect crystal, and the semilocal search for the defect's structures."]}}